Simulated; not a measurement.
{"formula": "RbPtP", "space_group": "P-6m2", "property": "optical response and colour of a metal", "method": {"name": "r²SCAN+rVV10", "program": "dft", "known_error": "In our tests on 21 metals, its reflectance near 633 nm missed the measured one by 4 percentage points in the median, but by 19 to 28 in copper, TiN and AuAl₂, and in an earlier test by 38 in VN."}, "notes": ["The spectrum is that of independent particles, without local fields or spin–orbit coupling. The free electrons' damping isn't calculated, but taken as 0.1 eV. The transitions between bands are smeared by 0.1 eV, and their lifetimes, which would smooth peaks and dips, are left out.", "The lowest plasmon is taken as the first energy at which ε₁ rises through zero with an ε₂ under 2, or under 5 if that zero is sharp. The strongest peak of energy loss can lie far higher."], "structure": {"cell": {"a": 3.963, "c": 5.531}, "sites": [["Rb", "1a", 0, 0, 0], ["Pt", "1d", "1/3", "2/3", 0.5], ["P", "1f", "2/3", "1/3", 0.5]], "relaxed_in": "r²SCAN+rVV10", "starting_structure": "a calculated one, made by putting other elements into a structure from the Materials Project or the Crystallography Open Database and relaxing it with the learned potential PET-OMat"}, "values": {"unscreened_plasma_energy_of_free_electrons_eV": 5.8, "least_unscreened_plasma_energy_over_polarisations_eV": 0.55, "polarisation_of_plasmon_and_onset": "across c", "lowest_plasmon_eV": 3.1, "interband_onset_eV": null, "width_of_clear_window_above_plasmon_eV": 0.0, "reflectance_percent": {"450 nm": 56, "550 nm": 60, "633 nm": 58, "650 nm": 57}, "permittivity_at_633_nm": {"ε1": -9.1, "ε2": 6.9}, "dip_in_reflectance": {"wavelength_nm": 400, "reflectance_percent": 21}, "interband_ε2": {"0.5 eV": 3.2, "0.75 eV": 1.4, "1 eV": 0.64, "1.25 eV": 0.42, "1.5 eV": 8.2, "2 eV": 5.7, "3 eV": 1.7, "5 eV": 3.4}, "plasmonic_quality_−ε1/ε2_at_633_nm": 1.3, "colour_CIELAB": {"L*": 82, "a*": -6, "b*": 4, "C*": 7}, "sunlight_absorbed_by_an_opaque_piece_percent": 44, "daylight_through_a_10_nm_film_percent": 54, "width_of_hyperbolic_range_eV": 1.12, "absorption_of_a_small_sphere_in_water_um2_per_um3": {"400 to 700 nm": 35, "700 to 1350 nm": 4.3}, "mean_interband_ε2_from_800_to_2500_nm": 2.0}, "ground_state": {"method": "r²SCAN+rVV10", "program": "dft", "energy_above_hull_meV_per_atom": 130, "magnetic_order": "none"}, "notes_on_the_results": {"notes": ["A reflectance is a flat surface's at normal incidence, and the colour is that of its mirror reflection in daylight. They and ε are means over polarisations. The film is free-standing, and the sunlight is AM1.5G. The sphere is far smaller than the wavelength, and a value for a range is a mean over photon energy. The dip is the lowest clear local minimum from 390 to 750 nm, and its place is only rough.", "The crystal is so anisotropic that the film is calculated from the whole tensor of ε, and not from its mean. The film's value is the daylight that passes through flat grains which are much wider than the wavelength, averaged over all their orientations, for unpolarised light that falls face on. A single crystal 10 nm thick would pass 29 to 68%, depending on its orientation. A film whose grains are far smaller than its thickness would pass 52%, by Bruggeman's effective medium. We haven't tested either model of the grains against a measured film, and grains of a size between them can give a value outside both.", "The free electrons' plasma energy is 5.80 eV (7.1 across c and 0.5 along c). The plasmon is given for light polarised across c, where the crystal conducts best. With the transitions between bands, the lowest plasmon lies at 3.10 eV, where that polarisation's ε₁ rises through zero and ε₂, with the free electrons' part, is 2.7. With such a loss a zero counts only if its width is under a fifth of its energy, and this one's width is 0.47 eV. By axis, the lowest plasmons are: 3.10 eV across c and 6.35 eV (a zero at 0.21 eV is too damped) along c.", "Up to 8 eV, the mean ε₂ of the transitions between bands has local peaks of 14 at 1.7 eV, 4.4 at 3.4 eV and 4.7 at 6.0 eV. For light polarised across c, the ε₂ of the transitions between bands is already over 1 at 0.3 eV, the lowest energy that is looked at, so no onset is given. But it falls under 1 higher up. Counting only energies below 5 eV, it stays there longest from 0.93 eV, and that stretch ends at 1.32 eV. It is over 1 at the plasmon, so no clear window, in which it would stay under 1, opens there.", "At 633 nm, by axis, ε is −16 + 10i across c and 5.4 + 0.15i along c. Depending on the polarisation, it reflects 79% across c and 16% along c, a contrast of 63 points.", "Between 0.5 and 5 eV, a small sphere of it in water absorbs with its most prominent peak at 2.80 eV, where its cross-section for each volume is 127 μm² per μm³ and ε is −3.5 + 1.6i for the polarisation that absorbs most. The sphere's plasmon needs ε₁ near −3.5 and a small ε₂.", "From 1.83 eV to 2.95 eV the crystal is hyperbolic: ε₁ is negative for one polarisation and positive for another, and in both larger in size than ε₂. The loss matters least at 2.52 eV, where ε is −7.4 + 1.7i across c and 6.4 + 0.48i along c. Its lower end is set by the negative ε₁, and just beyond it ε is −17 + 18i across c. Its upper end is set by the negative ε₁, and just beyond it ε is −1.8 + 1.8i across c. The next widest such range is from 0.30 to 1.40 eV.", "The remaining notes are on the crystal's structure and ground state.", "The crystal lies 130 meV per atom above another structure of this formula, one from Alexandria in space group P2_1/c."]}, "run_times": {"this_property": ["r²SCAN+rVV10 single point with independent-particle optics (3 atoms, 968 k-points, 44 bands, k·p interpolation between the k-points): 29 s on 4 vCPUs (Intel Xeon)."]}}